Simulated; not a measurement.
{"formula": "Zr(HPO3)2", "space_group": "P-3", "property": "lattice thermal conductivity", "of": {"temperature_K": 300}, "method": {"name": "the phonons' Boltzmann equation with three-phonon, four-phonon and isotope scattering, and wave-like tunnelling between branches, on forces from r²SCAN+rVV10", "program": "The DFT code, phono3py 4.13 and FourPhonon 1.3, with our own scripts for the force constants", "known_error": "In our tests near 300 K, some in PBEsol, crystals that were too anharmonic for this method or had imaginary modes came out at 0.3 to 4 times the measured value."}, "notes": ["Wavevectors q are in the reciprocal axes of the conventional cell.", "The remaining notes are on the crystal's structure and ground state.", "The gap in r²SCAN+rVV10 is typically 20 to 30% too narrow, by our tests."], "caution": "Some of these results are doubtful; see the notes after them.", "values": {"conductivity_W_per_m_K": null}, "structure": {"cell": {"a": 5.433, "c": 5.295}, "sites": [["Zr", "1a", 0, 0, 0], ["H", "2d", "1/3", "2/3", 0.4294], ["P", "2d", "1/3", "2/3", 0.6927], ["O", "6g", 0.1452, 0.3597, 0.7771]], "relaxed_in": "r²SCAN+rVV10", "starting_structure": "a calculated one from the Materials Project"}, "ground_state": {"method": "r²SCAN+rVV10", "program": "dft", "energy_above_hull_meV_per_atom": 0, "magnetic_order": "none"}, "notes_on_the_results": {"notes": ["The conductivity isn't settled, since the calculation gives its phonons a mean width of 13.8% of their frequencies, which is too wide for the method, whose limit is 8%. That width may be the method's error, since the crystal has stiff bonds, with phonons up to 2543 cm⁻¹, and where such bonds swing, as in a molecular ion, this method can overstate four-phonon scattering. Without four-phonon scattering, whose calculated rates are unsure once they are so high, the mean width would be 3.4%. The fitted force constants give no imaginary phonon.", "Much of the heat would pass by tunnelling between modes, which this method overestimates in a crystal of weakly bound layers, chains or molecules. The solution itself came to 1.28 W/(m K), as a mean over directions. That and the figures below may be far off, and count as no values. In our tests, crystals that were too anharmonic mostly came out at 0.4 to 0.9 times their measured conductivities, but CuI at 4 times. The force constants were fitted to the forces in 128 randomly displaced supercells, with Born charges found by perturbation theory with r²SCAN.", "By direction, the solution came to 1.50 W/(m K) in the plane of a and b, and 0.84 along c. The lowest isn't settled, since much of it is tunnelling between modes, which this method overestimates across weakly bound layers or chains.", "The heat capacity is 1.96 MJ/(m³ K). In displacements as large as classical thermal motion's, the cubic forces are 14% of the harmonic ones. The strongest bonds set that figure, which says little of a loosely held atom. Over all the modes, most of which carry little heat, the phonons' widths are on average 13.8% of their frequencies, and would be 3.4% without four-phonon scattering. Four-phonon collisions make 52% of the scattering of those that carry the heat.", "Half of the heat is carried by phonons below 98 cm⁻¹, and nine tenths below 375, in a spectrum that reaches 2543 and whose widest gap runs from 1256 to 2538. Half is carried by free paths of over 1.5 nm, in modes that hold 5.0% of the heat capacity. Half is carried by phonons that are faster than 2.6 km/s, and half by those that live longer than 0.71 ps. These medians follow whichever modes still carry the heat, so more scattering can raise them.", "By frequency, in steps of 100 cm⁻¹ from zero, the shares of the heat are 51, 23, 8, 7, 4 and 4%, with 2% above 600. By branch, counted from the lowest at each wavevector, the first 6 carry 8, 27, 13, 8, 5 and 12%, and the other 27 together 28%.", "These are the 8 modes with the largest shares of the heat on this mesh of 891 wavevectors, each with its number of equivalent wavevectors, its frequency, speed and lifetime, and their joint share: branch 2 at q = (1/9, 0, 0), ×6, 35 cm⁻¹, 4.2 km/s, 11 ps, 10.8%; branch 2 at q = (1/9, 0, 1/11), ×6, 31 cm⁻¹, 3.7 km/s, 7.8 ps, 4.7%; branch 2 at q = (0, 1/9, 1/11), ×6, 42 cm⁻¹, 4.2 km/s, 3.2 ps, 2.5%; branch 3 at q = (1/9, 0, 0), ×6, 44 cm⁻¹, 4.4 km/s, 1.0 ps, 1.1%; branch 3 at q = (1/3, −1/9, 2/11), ×6, 78 cm⁻¹, 3.9 km/s, 2.0 ps, 0.9%; branch 2 at q = (1/9, 0, 2/11), ×6, 34 cm⁻¹, 2.6 km/s, 3.6 ps, 0.9%; branch 1 at q = (0, 1/9, 2/11), ×6, 29 cm⁻¹, 2.4 km/s, 3.9 ps, 0.8%; branch 1 at q = (0, 0, 1/11), ×2, 14 cm⁻¹, 2.5 km/s, 8.8 ps, 0.8%. The modes nearest Γ also stand for the longer waves that the mesh misses, so their shares, and those of the lowest frequencies, depend on the mesh. The four-phonon rates are sampled at random, so the lifetime and share of a mode that is scattered mostly that way can be far off.", "It would be 151% higher without four-phonon scattering, the same with one isotope of each element, and the same by relaxation times, which treat every collision as resisting the flow. The rise without four-phonon scattering is more than those collisions' share suggests, partly since it rests on modes with little other scattering, which are sampled coarsely. Tunnelling between modes gives 43% of it, or 0.55 W/(m K), which is left out of the shares of the heat above. Our own correction for the longest sound waves, which phono3py's mesh samples poorly, gives 5% of the conductivity. In grains of 100 nm, whose walls scatter every phonon, it is 1.22 W/(m K), or 95% as much. That includes 0.55 W/(m K) of tunnelling, which was calculated again with the walls' scattering added to the modes' widths. Of the heat in those grains, tunnelling aside, half is carried below 114 cm⁻¹ and nine tenths below 461, and the lowest three branches carry 43%. Tunnelling isn't calculated again for the mean values without four-phonon scattering and with one isotope of each element, but is held at 0.55 W/(m K).", "By the fitted force constants, the lowest optical mode at Γ is 52 cm⁻¹, with 92% of its kinetic energy on O; and the lowest mode of the waves that double the cell, at M, is 46 cm⁻¹, moving the atoms mostly along c, with 48% of its kinetic energy on O and 40% on Zr. A mode can be low because its atoms are heavy, so these shares needn't show which atom is held most loosely.", "At 300 K its phonons are strongly damped. Heat then also shifts their frequencies, which is left out, and can change the value by a third or more. The widths and the four-phonon share may be too high, and the conductivity too low, since the crystal has stiff bonds, with phonons up to 2543 cm⁻¹, and where such bonds swing, as in a molecular ion, this method can overstate four-phonon scattering. Hydrogen's zero-point motion is large, and its effect on the force constants is left out. In our test, r²SCAN gave LiH 1.5 times its measured conductivity, and NaH 3 times a pressed pellet's.", "A separate calculation of its harmonic spectrum, by frozen waves, found no imaginary mode at its own wavevectors."]}, "run_times": {"this_property": ["Drawing of randomly displaced supercells: 2 s on 4 vCPUs (AMD EPYC).", "r²SCAN+rVV10 single point, 94 runs: from 6 s (55 atoms, 6 k-points) to 16 s (55 atoms, 2×2×2 k-mesh) on 16 vCPUs, summing to 12 min.", "r²SCAN+rVV10 single point, 38 runs: from 8 s (33 atoms, 9 k-points) to 15 s (33 atoms, 12 k-points) on 4 vCPUs (AMD EPYC), summing to 7.5 min.", "r²SCAN DFPT permittivity and Born charges with their ground state (11 atoms, 81 k-points, further k-points of its own for the field's response): 9 s on 16 vCPUs (AMD EPYC).", "phono3py and FourPhonon, phonon Boltzmann transport with three-phonon scattering and randomly sampled four-phonon processes, after a fit of force constants to given forces (11 atoms, 891 three-phonon q-points): 5.2 min on 16 vCPUs (AMD EPYC).", "Together these used 5.2 vCPU-hours."]}}